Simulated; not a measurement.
{"formula": "Li3Au4Al", "space_group": "I4/mmm", "property": "optical response and colour of a metal", "method": {"name": "r²SCAN", "program": "dft", "known_error": "In our tests on 21 metals, its reflectance near 633 nm missed the measured one by 4 percentage points in the median, but by 19 to 28 in copper, TiN and AuAl₂, and in an earlier test by 38 in VN."}, "notes": ["The spectrum is that of independent particles, without local fields or spin–orbit coupling. The free electrons' damping isn't calculated, but taken as 0.1 eV. The transitions between bands are smeared by 0.1 eV, and their lifetimes, which would smooth peaks and dips, are left out.", "A reflectance is a flat surface's at normal incidence, and the colour is that of its mirror reflection in daylight. They and ε are means over polarisations. The film is free-standing and has that mean ε, and the sunlight is AM1.5G. The sphere is far smaller than the wavelength, and a value for a range is a mean over photon energy.", "r²SCAN puts the filled d bands of Au too high, so any transitions from them begin too low, in a true metal by some tenths of an eV.", "The lowest plasmon is taken as the first energy at which ε₁ rises through zero with an ε₂ under 2, or under 5 if that zero is sharp."], "values": {"unscreened_plasma_energy_of_free_electrons_eV": 7.87, "polarisation_of_plasmon_and_onset": "none, as they are those of the mean ε", "lowest_plasmon_eV": null, "interband_onset_eV": null, "reflectance_percent": {"450 nm": 78, "550 nm": 79, "633 nm": 80, "650 nm": 80}, "permittivity_at_633_nm": {"ε1": -22, "ε2": 17}, "interband_ε2": {"0.5 eV": 39, "0.75 eV": 33, "1 eV": 29, "1.25 eV": 24, "1.5 eV": 23, "2 eV": 15, "3 eV": 5.0, "5 eV": 3.1}, "plasmonic_quality_−ε1/ε2_at_633_nm": 1.3, "colour_CIELAB": {"L*": 91, "a*": -1, "b*": 1, "C*": 1}, "sunlight_absorbed_by_an_opaque_piece_percent": 19, "daylight_through_a_10_nm_film_percent": 23, "width_of_hyperbolic_range_eV": 0.0, "absorption_of_a_small_sphere_in_water_um2_per_um3": {"400 to 700 nm": 13, "700 to 1350 nm": 2.7}, "mean_interband_ε2_from_800_to_2500_nm": 29}, "structure": {"cell": {"a": 4.456, "c": 12.016}, "sites": [["Li", "2a", 0, 0, 0], ["Li", "4e", 0, 0, 0.2502], ["Au", "8g", 0, 0.5, 0.1253], ["Al", "2b", 0, 0, 0.5]], "relaxed_in": "r²SCAN", "starting_structure": "a calculated one from the Alexandria database"}, "ground_state": {"method": "r²SCAN", "program": "dft", "energy_above_hull_meV_per_atom": 3, "magnetic_order": "none"}, "notes_on_the_results": {"notes": ["The mean ε₁ first rises through zero at 7.03 eV, but with an ε₂ of 2.5 that is too damped to count as a plasmon. With such a loss a zero counts only if its width is under a fifth of its energy, and this one's width is more than that energy. The mean ε has no plasmon up to 23 eV.", "The mean ε₂ of the transitions between bands is already over 1 at 0.3 eV, the lowest energy that is looked at, so no onset is given.", "At 633 nm, depending on the polarisation, it reflects 78% across c and 83% along c, a contrast of 5 points.", "Between 0.5 and 5 eV, a small sphere of it in water absorbs with its most prominent peak at 4.24 eV, where its cross-section for each volume is 150 μm² per μm³ and ε is −3.1 + 2.9i. The sphere's plasmon needs ε₁ near −3.5 and a small ε₂.", "From 6.71 eV to 7.29 eV, ε₁ is negative for one polarisation and positive for another. But to count as hyperbolic it has to be larger in size than ε₂ in both, and no such range is 0.05 eV wide. Within that stretch it comes nearest at 6.92 eV, where ε is −0.26 + 2.5i across c and 0.25 + 2.4i along c."]}, "run_times": {"this_property": ["r²SCAN single point with independent-particle optics (8 atoms, 512 k-points, 84 bands, k·p interpolation between the k-points): 28 s on 4 vCPUs (AMD EPYC)."]}}